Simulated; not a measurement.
{"formula": "BaY4Si5O17", "space_group": "P2_1/m", "property": "point defect", "of": {"defect": "Ba on Y's site", "site": ["Y", "4f", 0.3523, 0.6584, 0.0185]}, "method": {"name": "DD-RSH-CAM supercell at one k-point, with the atoms held where r²SCAN left them after a search in PBEsol, and corrected for its size", "program": "VASP 6.6.1, with our DFT code for the band gap and the permittivities, and pydefect 0.10.1 for the correction"}, "notes": ["The exact exchange is cut off at 8.0 Å, the radius of a sphere of the supercell's volume, but the nearest images lie only 10.0 Å apart. A bond's or an ion's electrons spread over an Å or two, so they partly exchange with their own copies, which lowers the valence band, and can put a level in DD-RSH-CAM too high in the gap by perhaps 0.2 eV.", "The remaining notes are on the crystal's structure and ground state.", "The gap in r²SCAN is typically 20 to 30% too narrow, by our tests."], "caution": "Some of these results are doubtful; see the notes after them.", "structure": {"cell": {"a": 5.542, "b": 19.794, "c": 6.881, "beta": 106.65}, "sites": [["Ba", "2e", 0.2433, 0.25, 0.3107], ["Y", "4f", 0.3011, 0.0389, 0.6182], ["Y", "4f", 0.3523, 0.6584, 0.0185], ["Si", "2e", 0.0644, 0.25, 0.7807], ["Si", "4f", 0.1968, 0.0608, 0.0956], ["Si", "4f", 0.2284, 0.6358, 0.4927], ["O", "2a", 0, 0, 0], ["O", "2e", 0.3559, 0.25, 0.9186], ["O", "2e", 0.8665, 0.25, 0.9142], ["O", "4f", 0.0184, 0.1837, 0.6304], ["O", "4f", 0.0437, 0.1284, 0.1151], ["O", "4f", 0.1031, 0.5635, 0.5188], ["O", "4f", 0.3624, 0.6735, 0.703], ["O", "4f", 0.3696, 0.0732, 0.9412], ["O", "4f", 0.3741, 0.0342, 0.3131], ["O", "4f", 0.4194, 0.6295, 0.3516]], "relaxed_in": "r²SCAN", "starting_structure": "a calculated one from the Materials Project"}, "values": {"stable_charges": null, "transition_levels": null}, "ground_state": {"method": "r²SCAN", "program": "our DFT code", "energy_above_hull_meV_per_atom": 0, "magnetic_order": "none"}, "notes_on_the_results": {"notes": ["Charges from +3 to −1 were calculated, in a supercell of 162 atoms whose images lie 10.0 Å apart. There, at one mean-value k-point, away from Γ, VASP relaxed 17 defect structures with PBEsol, and then, with r²SCAN, the best at each charge that the defect held. A relaxation stops, often at its first step in the second functional, once it is predicted to gain under 4 meV more in the first or 8 meV in the second, and that gain is counted. One that runs out of steps may have up to 50 meV left. The size correction (after Kumagai and Oba) uses a static permittivity of 8.8 to 10.8 by axis. Of two sites it is on the one that is lowest at a charge of −1, by 0.25 eV in PBEsol. Its other charges were started only there, and on another site its levels may differ.", "VASP then ran DD-RSH-CAM on three of the defect's structures and on the perfect cell, with the atoms held. Those are the states that were stable in r²SCAN or might become so, and the hybrid hasn't tested any other charge. The valence-band top is the perfect cell's highest level, moved by r²SCAN's step from its k-point to the true top, and the gap of 8.7 eV is DD-RSH-CAM's by our DFT code. DD-RSH-CAM's share of exact exchange falls from 100% at short range to 33% at long range, which is the inverse of the crystal's electronic permittivity, and is half way between at 0.3 Å.", "Its levels in DD-RSH-CAM aren't settled, since the exact exchange reaches too far for a supercell of this shape.", "Counting from the valence-band top, the study from r²SCAN's energies, in HSE06's gap of 6.6 eV, has (0/−1) at 1.75 eV. That puts (0/−1) 4.89 eV below HSE06's conduction-band bottom. That study's energy at a charge of 0 isn't plain r²SCAN's, whose self-interaction tends to spread a carrier. The trapped hole's energy is taken from its orbital, as calculated in the same structure without that carrier.", "These further numbers aren't settled. By DD-RSH-CAM's own states, at 0 and −1, (0/−1) lies 2.74 eV above the valence-band top."], "on_the_method": {"known_error": "This sort of defect wasn't checked systematically, but donors' levels deeper than 0.1 eV were 0.4 eV from measured ones on average, and anion vacancies' 0.2 eV."}}, "run_times": {"this_property": ["Our DFT code, r²SCAN DFPT permittivity and Born charges with their ground state (54 atoms, 12 k-points, further k-points of its own for the field's response): 57 s on 16 vCPUs (AMD EPYC).", "Our DFT code, RPA@r²SCAN dielectric matrix at one q-point with its ground state (54 atoms, 3 k-points, 3,017 empty bands, 100 eV screening cutoff): 6.1 min on 16 vCPUs (AMD EPYC).", "Our DFT code, DD-RSH-CAM single point (54 atoms, 10 k-points): 3.6 min on 32 vCPUs (AMD EPYC).", "Our DFT code, DD-RSH-CAM's screened stand-in single point with band energies (54 atoms, 10 k-points, bands at 2 k-points): 4.0 min on 32 vCPUs (AMD EPYC).", "Our DFT code, r²SCAN single point (54 atoms, 12 k-points): 11 s on 16 vCPUs (AMD EPYC).", "Our DFT code, HSE06 single point with band energies (54 atoms, 10 k-points, bands at 2 k-points): 4.4 min on 32 vCPUs (AMD EPYC).", "Our DFT code, r²SCAN single point with band energies (54 atoms, 24 k-points, bands at 4 k-points): 20 s on 16 vCPUs (AMD EPYC).", "Our DFT code, r²SCAN DFPT Γ-point phonons, permittivity and Born charges with their ground state (54 atoms, 12 k-points, further k-points of its own for the field's response): 5.2 min on 16 vCPUs (AMD EPYC).", "pydefect, finite-size charge corrections, 27 runs: 2 to 5 s each on 4 vCPUs, summing to 1.7 min.", "Its runs, timed or not, include those on the perfect crystal, and the semilocal search for the defect's structures."]}}